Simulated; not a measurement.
{"formula": "CuInSn4", "space_group": "C2/c", "property": "Mössbauer parameters", "of": {"nucleus": "119Sn"}, "method": {"name": "r²SCAN", "program": "dft", "known_error": "In our tests its isomer shifts missed 27 measured ones by 0.12 mm/s on average, and its splittings were typically a quarter off, and too large for tin(II)."}, "notes": ["The parameters are for atoms at rest. Velocities are for the γ ray of 23.87 keV. The splitting has the sign of eQVzz, for the excited level's tabulated quadrupole moment Q of −132 mb (Stone, IAEA, INDC(NDS)-0833, 2021). A site's number counts its element's sites in the structure's order.", "The isomer shift is against CaSnO₃ or SnO₂, from the density at the nucleus by a straight line that is fitted to the measured shifts of 27 sites. How well it ranks similar crystals hasn't been tested.", "Spin–orbit coupling is left out, which can move the gradients at and beside In and Sn. In our tests it moved some heavy elements' by next to nothing, and Bi's in Bi₂Se₃ by over half.", "Where the asymmetry is near 1, the signs and Vzz's axis say little.", "The remaining notes are on the crystal's structure and ground state.", "r²SCAN puts grey tin, the reference for Sn, about 0.1 eV per atom too far below white tin, the metal (against the real difference in Mehl et al., arXiv:2010.07168). So a metal's formation energy can be about 0.1 eV too high for each Sn atom, as our fit to measured intermetallics also finds, with a wide scatter. That changes its energy above the hull only where elemental Sn is a competing phase."], "structure": {"cell": {"a": 10.227, "b": 10.817, "c": 5.401, "beta": 94.17}, "sites": [["Cu", "4e", 0, 0.0083, 0.25], ["In", "4e", 0, 0.4399, 0.25], ["Sn", "8f", 0.0997, 0.2053, 0.5319], ["Sn", "8f", 0.2262, 0.0938, 0.0411]], "relaxed_in": "r²SCAN", "starting_structure": "a calculated one from the Alexandria database"}, "values": {"sites": {"Sn1": {"isomer_shift_mm_per_s": 2.69, "quadrupole_splitting_mm_per_s": 0.55, "Vzz_1e21_V_per_m2": -6.36, "asymmetry": 0.51, "Vzz_axis": "at 45° to its shortest bond (to Cu)"}, "Sn2": {"isomer_shift_mm_per_s": 2.84, "quadrupole_splitting_mm_per_s": -0.47, "Vzz_1e21_V_per_m2": 4.97, "asymmetry": 0.96, "Vzz_axis": "at 79° to its shortest bond (to Cu)"}}, "mean_isomer_shift_mm_per_s": 2.77}, "ground_state": {"method": "r²SCAN", "program": "dft", "energy_above_hull_meV_per_atom": 164, "magnetic_order": "none"}, "notes_on_the_results": {"notes": ["At Sn1, a coarser mesh of k-points changes the quadrupole splitting by 0.03 mm/s.", "At Sn2, a coarser mesh of k-points changes the quadrupole splitting by 0.03 mm/s.", "By Löwdin's projections, Sn1's valence shell holds 1.63 s and 2.46 p electrons, of which the p orbital along the axis of Vzz holds 0.89 electrons, and the two across it 0.78 each on average; Sn2's valence shell holds 1.68 s and 2.37 p electrons, of which the p orbital along the axis of Vzz holds 0.75 electrons, and the two across it 0.81 each on average. These counts move charge from anions to cations, so they compare only between sites with like neighbours, and to about 0.03 electron. In our tests an imbalance of under 0.2 electron followed the gradient poorly. In a few test crystals an s electron was worth about +3.6 mm/s of shift, and a p electron −0.4."]}, "run_times": {"this_property": ["r²SCAN single point with electric field gradients, 2 runs (12 atoms): 10 s (300 k-points) and 52 s (686 k-points) on 16 vCPUs.", "r²SCAN single point (12 atoms, 324 k-points): 38 s on 16 vCPUs (Intel Xeon).", "Together these used 27 vCPU-minutes."]}}